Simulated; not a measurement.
{"formula": "YAgGe2", "space_group": "P4/mmm", "property": "relaxed structure and formation energy", "method": {"name": "r²SCAN", "program": "dft", "known_error": "On alloys and other crystals with few anions or none in our tests, it missed measured formation enthalpies by 0.05 eV per atom and volumes by 1.5% on average. Its competing phases and elements may have used any of our builds. Put on one zero, their energies agreed within 0.13 meV per atom in nine of ten, but about one magnetic run in fifty ended in another state."}, "notes": ["A learned potential took the relaxation's first steps, and DFT finished it. No distortion of lower symmetry was looked for, except any that an order of spins or orbitals brings, so the crystal may be unstable against one.", "The hull is built from a list of measured and predicted phases of these elements, in the same method. Most of those were relaxed by a learned potential and then loosely by DFT, which in a few left the potential's cell as it was.", "In our tests the cohesive energies of 22 transition metals missed by 0.4 eV per atom on average, and a compound carries its elements' errors in proportion.", "The states at the Fermi level are averaged over about 0.1 eV.", "The formation energy is relative to hcp Y (ferromagnetic in r²SCAN, unlike the real metal; the moments lower that metal by about 40 meV per Y atom), fcc Ag and diamond Ge.", "Our list of phases has no other structure of this formula, so none was compared."], "structure": {"cell": {"a": 4.397, "c": 4.099}, "sites": [["Y", "1a", 0, 0, 0], ["Ag", "1c", 0.5, 0.5, 0], ["Ge", "2e", 0, 0.5, 0.5]], "relaxed_in": "r²SCAN", "before_relaxation": {"source": "a calculated one from the Alexandria database", "space_group": "P4/mmm", "cell": {"a": 4.416, "c": 4.134}, "sites": [["Y", "1a", 0, 0, 0], ["Ag", "1c", 0.5, 0.5, 0], ["Ge", "2e", 0, 0.5, 0.5]]}}, "values": {"formation_energy_eV_per_atom": -0.374, "energy_above_hull_meV_per_atom": 166, "cohesive_energy_eV_per_atom": 4.06, "band_gap_eV": 0.0, "states_at_fermi_level_per_eV_per_atom": 0.39, "unenhanced_sommerfeld_coefficient_mJ_per_K2_per_mol_of_atoms": 0.92, "density_g_per_cm3": 7.17, "volume_Å3_per_atom": 19.82, "magnetic_order": "none", "dimensions_of_bonding": 3, "is_polar": false, "nearest_neighbours_Å": {"Ag–Ge": 3.01, "Y–Ge": 3.01}, "neighbours": {"Y": "8 Ge at 3.01 Å and 4 Ag at 3.11 Å [cuboctahedron]", "Ag": "8 Ge at 3.01 Å and 4 Y at 3.11 Å", "Ge": "4 Y at 3.01 Å, 4 Ag at 3.01 Å and 4 Ge at 3.11 Å [cuboctahedron]"}, "lowest_mixture_of_other_formulas": [{"formula": "YAgGe", "space_group": "P-62m", "share_of_atoms": 0.75, "formation_energy_eV_per_atom": -0.72, "structure_is_from": "the Materials Project"}, {"formula": "Ge", "share_of_atoms": 0.25}], "energy_above_that_mixture_meV_per_atom": 166}, "notes_on_the_results": {"notes": ["No lower state came from starting with parallel spins."]}, "run_times": {"relaxation_and_ground_state": ["The learned potential PET-MAD, first guess at the structure, which DFT may not use (4 atoms): 14 s on 4 vCPUs (AMD EPYC).", "r²SCAN single point, 4 runs (4 atoms): from 8 s to 12 s (both of those: 384 k-points, spin-polarised, light settings) on 4 vCPUs (Intel Xeon), summing to 38 s.", "r²SCAN relaxation (4 atoms, 432 k-points, 5 steps): 15 s on 4 vCPUs (Intel Xeon).", "r²SCAN relaxation (4 atoms, 2,662 k-points, 5 steps): 8 s on 16 vCPUs (Intel Xeon).", "r²SCAN single point with band energies (4 atoms, 588 k-points, bands at 258 k-points): 11 s on 4 vCPUs (Intel Xeon).", "Together these used 7.3 vCPU-minutes."]}}